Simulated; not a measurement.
{"formula": "GaAlAs2", "space_group": "P-4m2", "property": "point defect", "of": {"defect": "Si on Al's site"}, "method": {"name": "HSE06 supercell at one k-point, with the atoms relaxed from where r²SCAN left them after a search in PBEsol, and corrected for its size, with r²SCAN's changes of energy in a larger supercell of 96 atoms", "program": "VASP 6.6.1, with our DFT code for the band gap and the permittivities, and pydefect 0.10.1 for the correction", "known_error": "Twenty donors' levels were 0.13 eV from measured ones on average, but the eight deeper than 0.1 eV were 0.3 off and the worst 1.2; those tests had no larger supercell and no relaxation in the hybrid."}, "notes": ["Charges from +1 to −1 were calculated, in a supercell of 48 atoms whose images lie 10.6 Å apart. There, at one mean-value k-point, away from Γ, VASP relaxed nine defect structures with PBEsol, and then, with r²SCAN, the best at each charge that the defect held. A relaxation stops, often at its first step in the second functional, once it is predicted to gain under 4 meV more in the first or 8 meV in the second, and that gain is counted. One that runs out of steps may have up to 50 meV left. The size correction (after Kumagai and Oba) uses a static permittivity of 11.7 to 11.8 by axis.", "A DX centre isn't ruled out, since the search has missed that deep state of charge −1 in other such donors. Only the nearest neighbours are listed, so longer bonds may be left out.", "A shallow level's depth isn't the hybrid's own, since the model takes its mass and permittivity from the study in r²SCAN.", "The remaining notes are on the crystal's structure and ground state.", "The gap in r²SCAN is typically 20 to 30% too narrow, by our tests."], "caution": "Some of these results are doubtful; see the notes after them.", "values": {"host_band_gap_eV": 1.84, "stable_charges": [1, 0], "transition_levels": [{"charges": "+1/0", "above_valence_band_eV": 1.83, "below_conduction_band_eV": 0.02, "kind": "shallow donor"}]}, "structure": {"cell": {"a": 4.013, "c": 5.668}, "sites": [["Ga", "1a", 0, 0, 0], ["Al", "1c", 0.5, 0.5, 0.5], ["As", "2g", 0, 0.5, 0.2507]], "relaxed_in": "r²SCAN", "starting_structure": "an ordered model of a disordered alloy, made by putting other elements into a structure from the Materials Project or the Crystallography Open Database and relaxing it with the learned potential PET-OMat"}, "ground_state": {"method": "r²SCAN", "program": "our DFT code", "energy_above_hull_meV_per_atom": 4, "magnetic_order": "none"}, "notes_on_the_results": {"notes": ["VASP then relaxed the perfect cell and three of the defect's structures in HSE06, on the same lattice. The perfect cell's atoms hardly moved. The valence-band top is the perfect cell's highest level, moved by r²SCAN's step from its k-point to the true top, and the gap of 1.8 eV is HSE06's by our DFT code.", "With r²SCAN, VASP also relaxed the states that are stable or nearly so in a larger supercell, of 96 atoms whose images lie 13.9 Å apart, and corrected them likewise. That changed their energies by 0.00 eV at +1. HSE06 wasn't run in that cell, and its energies at those charges are given the same changes.", "As the Fermi level rises through the gap, the defect's charge goes from +1 to 0. (+1/0) is shallow: no deeper state of its electron was found, and a hydrogen-like model with a calculated band mass of 0.17 free-electron masses binds it by roughly 0.017 eV. No negative state was found to be stable in the gap (though the crossing (+1/−1) lies only 0.22 eV inside the conduction band).", "Counting from the valence-band top, the study from r²SCAN's energies, in the same gap, has (+1/0) shallow, about 0.017 eV from the conduction-band bottom by a hydrogen-like model.", "At a charge of +1, it has 4 As at 2.39 Å, where Al had 4 As at 2.45 Å.", "At a charge of −1 it can rearrange, but the best such structure that was found misses being stable by 0.45 eV where it comes nearest: it has 3 As at 2.40 Å and 1 Al at 2.83 Å, where Al had 4 As at 2.45 Å, and lies 1.4 Å off the site.", "The defect's own relaxation in HSE06 gained 0.00 eV at +1, 0.01 eV at 0 and 0.02 eV at −1.", "Another form of this crystal is 1 meV per atom lower, so this one may be unstable to a distortion that this supercell can't hold."]}, "run_times": {"this_property": ["Our DFT code, r²SCAN single point (4 atoms, 96 k-points): 5 s on 4 vCPUs (AMD EPYC).", "Our DFT code, HSE06 single point with band energies (4 atoms, 245 k-points, bands at 2 k-points): 21 s on 16 vCPUs (AMD EPYC).", "Our DFT code, r²SCAN single point with band energies (4 atoms, 245 k-points, bands at 4 k-points): 5 s on 4 vCPUs (AMD EPYC).", "Our DFT code, r²SCAN DFPT Γ-point phonons, permittivity and Born charges with their ground state (4 atoms, 150 k-points, 968-point k-mesh for the density and further k-points of its own for the field's response): 52 s on 4 vCPUs (AMD EPYC).", "pydefect, finite-size charge corrections, 12 runs: 2 to 3 s each on 4 vCPUs, summing to 25 s.", "Its runs, timed or not, include those on the perfect crystal, and the semilocal search for the defect's structures."]}}